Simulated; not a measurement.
{"formula": "KNO3", "space_group": "R3m", "property": "Seebeck coefficient against doping and temperature", "of": {"carriers": "electrons"}, "method": {"name": "Boltzmann equation at a constant relaxation time, on r²SCAN's bands with spin–orbit coupling", "program": "The DFT code and BoltzTraP2 26.3.1", "known_error": "In our only tests with gaps over 1 eV in r²SCAN, on three oxides and TiCoSb, whose gaps reach 2.2 eV, it fell short of all 14 measured coefficients, typically by a third."}, "notes": ["BoltzTraP2 interpolated the bands from 85 k-points that symmetry leaves distinct, and misses further points near the edges by about 1 meV.", "Each mass is that of one parabolic band with as many electrons and the same conductivity or Seebeck coefficient.", "The values without an axis are for grains of all orientations side by side.", "While one sign of carrier conducts, the coefficient depends on how the relaxation time changes with energy, and not on its length. The second set of values has scattering in proportion to the density of states, which in doped crystals missed measurements by more, nearly always falling short, and sometimes had the wrong sign.", "Doping only moves the Fermi level in the static crystal's bands, which is crude at 10²¹ per cm³. Phonon drag and polarons are left out, and whether the crystal can be so doped or so heated isn't calculated.", "The remaining notes are on the crystal's structure and ground state.", "The gap in r²SCAN is typically 20 to 30% too narrow, by our tests."], "caution": "Some of these results are doubtful; see the notes after them.", "structure": {"cell": {"a": 5.446, "c": 8.827}, "sites": [["K", "3a", 0, 0, 0], ["N", "3a", 0, 0, 0.4362], ["O", "9b", 0.1329, 0.8671, 0.4348]], "relaxed_in": "r²SCAN", "starting_structure": "a measured one from the Crystallography Open Database"}, "values": {"net_doping_per_cm3": [1e+18, 1e+19, 1e+20, 1e+21], "seebeck_coefficient_microvolt_per_K": {"300 K": [-643, -446, -252, -89], "600 K": [-730, -532, -335, -151], "900 K": [-776, -578, -380, -188]}, "seebeck_coefficient_with_scattering_by_density_of_states_microvolt_per_K": {"300 K": [-592, -394, -204, -55], "600 K": [-678, -479, -283, -102], "900 K": [-723, -525, -328, -136]}, "seebeck_coefficient_by_axis_microvolt_per_K": {"a": {"300 K": [-641, -444, -250, -87], "600 K": [-726, -528, -330, -145], "900 K": [-770, -571, -373, -180]}, "c": {"300 K": [-657, -460, -266, -105], "600 K": [-757, -559, -362, -179], "900 K": [-809, -611, -413, -221]}}, "conductivity_over_relaxation_time_1e18_per_ohm_m_s": {"300 K": [0.0096, 0.096, 0.95, 8.7], "600 K": [0.0086, 0.086, 0.85, 7.8], "900 K": [0.0072, 0.072, 0.71, 6.6]}, "conductivity_over_relaxation_time_by_axis_1e18_per_ohm_m_s": {"a": {"300 K": [0.013, 0.13, 1.2, 11], "600 K": [0.011, 0.11, 1.1, 9.8], "900 K": [0.009, 0.09, 0.89, 8.1]}, "c": {"300 K": [0.0036, 0.036, 0.36, 3.8], "600 K": [0.0037, 0.037, 0.38, 3.8], "900 K": [0.0036, 0.036, 0.36, 3.6]}}, "fermi_level_above_the_conduction_band_bottom_eV": {"300 K": [-0.13, -0.07, 0.0, 0.1], "600 K": [-0.32, -0.2, -0.07, 0.08], "900 K": [-0.53, -0.35, -0.17, 0.03]}, "conductivity_mass_in_electron_masses": {"300 K": [2.9, 2.9, 3.0, 3.2], "600 K": [3.3, 3.3, 3.3, 3.6], "900 K": [3.9, 3.9, 3.9, 4.3]}, "seebeck_mass_in_electron_masses": {"300 K": [3.2, 3.2, 3.2, 3.2], "600 K": [3.1, 3.1, 3.1, 3.1], "900 K": [3.0, 3.0, 3.0, 2.9]}, "highest_power_factor_over_relaxation_time_1e10_W_per_m_K2_s": {"300 K": 7.9, "600 K": 18, "900 K": 23}, "doping_at_that_power_factor_per_cm3": {"300 K": 4e+20, "600 K": 9e+20, "900 K": 1e+21}, "seebeck_coefficient_at_that_power_factor_microvolt_per_K": {"300 K": -146, "600 K": -159, "900 K": -188}, "gap_of_these_bands_eV": 3.62}, "ground_state": {"method": "r²SCAN", "program": "dft", "energy_above_hull_meV_per_atom": 0, "magnetic_order": "none"}, "notes_on_the_results": {"notes": ["The bands have a gap of 3.62 eV, against a gap of 3.62 eV without spin–orbit coupling.", "Within 0.3 eV of their bottom, the conduction bands have minima at the zone-boundary point k = (0, 0, 1.5) (one valley). Here k is in the reciprocal axes of the conventional cell. Valleys with a barrier of under 15 meV between them count as one.", "The highest power factor is sought among the dopings of 10¹⁷ to 10²¹ per cm³ that give the coefficient the carriers' own sign, and leave the Fermi level within 0.5 eV of the gap. At 900 K it is still rising at one of those limits."]}, "run_times": {"this_property": ["r²SCAN+SOC single point with band energies (5 atoms, 175 k-points, bands at 85 k-points): 6 s on 16 vCPUs (AMD EPYC).", "r²SCAN+SOC single point with band energies (5 atoms, 175 k-points, bands at 20 k-points): 10 s on 4 vCPUs (AMD EPYC).", "BoltzTraP2, band interpolation and Boltzmann transport (5 atoms, 4 bands, 85 irreducible k-points): 6 s on 4 vCPUs (Intel Xeon).", "BoltzTraP2, band interpolation and search for valleys (5 atoms, 4 bands, 85 irreducible k-points): 3 s on 4 vCPUs (Intel Xeon).", "Together these used 2.9 vCPU-minutes."]}}